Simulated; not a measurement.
{"formula": "ScAg2Bi", "space_group": "P4/mmm", "property": "Bader charges", "method": {"name": "r²SCAN, with Bader's analysis of the density", "program": "our DFT code", "known_error": "In our tests on over 100 crystals, our DFT code's and VASP's mean charges of an element differed by 0.01 e in the median, and by about 0.3 e at most, in perchlorates, where our DFT code's match a calculation with all the electrons."}, "notes": ["A Bader charge is not an oxidation state: in a salt it's usually smaller, and in an alloy it also counts how the atoms share the space.", "Our own script averages the atoms' charges, and gives any maximum of the density on a bond between two like atoms of a non-metal or metalloid to those atoms.", "Electrons between the atoms, as in an electride, count as an atom's unless the density has a maximum there.", "The values leave out spin–orbit coupling."], "structure": {"cell": {"a": 4.183, "c": 4.855}, "sites": [["Sc", "1a", 0, 0, 0], ["Ag", "2e", 0, 0.5, 0.5], ["Bi", "1c", 0.5, 0.5, 0]], "relaxed_in": "r²SCAN", "starting_structure": "a calculated one from the Alexandria database"}, "values": {"mean_charges_e": {"Sc": 1.5, "Ag": -0.37, "Bi": -0.77}, "mean_basin_volumes_Å3": {"Sc": 12.3, "Ag": 21.6, "Bi": 29.4}}, "ground_state": {"method": "r²SCAN", "program": "our DFT code", "energy_above_hull_meV_per_atom": 154, "magnetic_order": "none"}, "run_times": {"this_property": ["Our DFT code, r²SCAN single point with Bader charges (4 atoms, 2,420 k-points): 12 s on 4 vCPUs (AMD EPYC)."]}}